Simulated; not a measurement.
{"series": "Loss of Cl from MCl2(cod) as a radical, in the gas", "what_changes": "the central atom, M", "about": "These values are gathered from the members' own records, and the series may have further members that aren't given here. A pair of members is compared in the methods that have both. The methods disagree on it if two put it in opposite orders, each by more than any stated margin, and it's otherwise too close to tell if one is within that margin. Signs are counted likewise. A percentage is null where the mean size is within the margin. Agreement between methods doesn't show that they're right.", "quantities": [{"quantity": "the reaction's enthalpy at 298 K, in kJ/mol", "methods_and_checks": ["Single points, in Gaussian bases, on PBE0-D3(BJ) structures, with shared vibrational and spin–orbit terms. CCSD(T) is in a triple-zeta basis, with MP2's correction to quadruple zeta. A member may never have been made. The check that follows covers only the members that are marked as within it. On 30 measured transition metals' bond enthalpies (nearly all to F, Cl or methyl, and none of them to Zr or Hf), ωB97M-V is off by a mean of 18 kJ/mol (4.8%), and passes the marks that were set beforehand."], "members": [{"member": "NiCl2(cod)", "note": "It's within the check. ωB97M-V's reaction energy is 38 kJ/mol above CCSD(T)'s 237 (both electronic), so the main value is unsure. The methods disagree on the spin of NiCl2(cod): the singlet is lower in ωB97M(2). Every value is for the triplet. Its own record has more doubts.", "ωB97M-V": 265.8, "PBE0-D3(BJ)": 259.7, "r²SCAN-D4": 253.0, "ωB97M(2)": 197.9, "CCSD(T)": 227.8}, {"member": "PdCl2(cod)", "ωB97M-V": 277.7, "PBE0-D3(BJ)": 286.5, "r²SCAN-D4": 304.9, "ωB97M(2)": 293.9, "CCSD(T)": 286.4}, {"member": "PtCl2(cod)", "ωB97M-V": 352.5, "PBE0-D3(BJ)": 356.1, "r²SCAN-D4": 361.7, "ωB97M(2)": 362.4, "CCSD(T)": 351.6}], "agreement": {"margin": 4.0, "all methods": {"on_each_member's_sign": {"agree": 3, "disagree": 0}, "on_each_pair's_order": {"agree": 3, "disagree": 0}}, "PBE0-D3(BJ) against ωB97M-V": {"on_each_member's_sign": {"agree": 3, "disagree": 0}, "on_each_pair's_order": {"agree": 3, "disagree": 0}, "mean_difference": 2.1, "mean_absolute_difference_as_percent_of_the_mean_size": 2.1, "mean_absolute_difference_in_changes_between_members_as_percent_of_their_mean_size": 17.2}, "r²SCAN-D4 against ωB97M-V": {"on_each_member's_sign": {"agree": 3, "disagree": 0}, "on_each_pair's_order": {"agree": 3, "disagree": 0}, "mean_difference": 7.87, "mean_absolute_difference_as_percent_of_the_mean_size": 5.5, "mean_absolute_difference_in_changes_between_members_as_percent_of_their_mean_size": 46.1}, "ωB97M(2) against ωB97M-V": {"on_each_member's_sign": {"agree": 3, "disagree": 0}, "on_each_pair's_order": {"agree": 3, "disagree": 0}, "mean_difference": -13.9, "mean_absolute_difference_as_percent_of_the_mean_size": 10.5, "mean_absolute_difference_in_changes_between_members_as_percent_of_their_mean_size": 97.0}, "CCSD(T) against ωB97M-V": {"on_each_member's_sign": {"agree": 3, "disagree": 0}, "on_each_pair's_order": {"agree": 3, "disagree": 0}, "mean_difference": -10.1, "mean_absolute_difference_as_percent_of_the_mean_size": 5.3, "mean_absolute_difference_in_changes_between_members_as_percent_of_their_mean_size": 53.9}}}, {"quantity": "the length of the bond that breaks, in Å", "methods_and_checks": ["Relaxed in PBE0-D3(BJ), in the DFT code. On 33 measured gas-phase bond lengths, PBE0-D3(BJ) is off by a mean of 0.009 Å (0.5%), and passes the marks that were set beforehand."], "members": [{"member": "NiCl2(cod)", "PBE0-D3(BJ)": 2.181}, {"member": "PdCl2(cod)", "PBE0-D3(BJ)": 2.278}, {"member": "PtCl2(cod)", "PBE0-D3(BJ)": 2.287}]}]}